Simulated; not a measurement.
{"material": "amorphous SiO₂/largely crystalline HfO₂ with an oxide layer of 50% Ra and 50% Th", "family": "dipole layers between amorphous silica and largely crystalline hafnia", "design": {"dopant": "Ra", "codopant": "Th", "share": 50}, "added_cations_1e14_per_cm2": {"Ra": 3.63, "Th": 3.63}, "method": "Learned potentials made this structure. NEP89 quenched the two films, and PET-MAD relaxed them, and then, with every mass set to 25 u, melted the middle of the stack at 5000 K, held it at 3200 K for 4.5 ps, cooled it to 1400 K in 9 ps and then to 100 K, and relaxed it. r²SCAN at 500 eV (PAW, Γ point, dipole correction) then relaxed it for up to 12 steps, towards 0.12 eV/Å. Atoms tagged 0 stayed where the potentials put them, and those tagged 2 moved as one body. The undoped stacks' and crystalline oxides' values were calculated beforehand in the DFT code, with the same PAW files. A threshold shift is the vacuum step of a blank, which is the same stack with a layer of HfO₂, less this stack's.", "check_against_measurements": "This method missed its check: for six elements, differences between mean shifts were 0.32 V off, where 0.25 was allowed and predicting no change gives 0.44. That supports a large change's direction, and not its size. The other quantities are unchecked. No measured shift was compared for Ra. No measured shift was compared for Th.", "limits": "There is no silicon channel, gate metal or fixed charge, and the layer was put at the interface by hand. The potentials have no explicit long-range electrostatics. PET-MAD's energies favour large dipoles more than r²SCAN's do, so it probably exaggerates differences between layers. The slab's free faces can set its gap. The melt's height is fixed by an assumed volume for each oxide, which the added thickness mostly repeats.", "note": "This is one small glass. Its step scatters from glass to glass by 0.6 to 1.2 V, depending on the layer, so only the mean of many is a prediction. A state's shares are as the DFT code divides it among the atoms, and another division would give other shares.", "zero_of_the_shifts": "The blank only adds HfO₂ to HfO₂, which should shift nothing, yet its vacuum step lies 0.26 ± 0.05 V from that of the stack with no layer, for an unknown cause. So the zero of these shifts is unsure by about that much, and those from the blank were mostly more negative than the measured ones.", "threshold_shift_of_all_cells_V": {"mean": -0.759, "standard_error": 0.076, "cells": 128, "mean_from_the_stack_with_no_layer": -0.494}, "r2SCAN": {"vacuum_step_hafnia_less_silica_eV": -1.565, "slab_gap_eV": 4.064, "highest_filled_state_shares": {"O": 0.94, "Si": 0.01, "Hf": 0.03, "Ra": 0.0, "Th": 0.02}, "lowest_empty_state_shares": {"O": 0.44, "Si": 0.0, "Hf": 0.43, "Ra": 0.0, "Th": 0.12}, "threshold_shift_V": -0.379, "largest_force_left_eV_per_angstrom": 0.084, "dopants": {"Ra": {"effective_coordination_number": 6.27, "oxygen_bond_angstrom": 2.849, "share_of_its_oxygens_on_Si": 0.38, "share_of_its_oxygens_on_Hf": 0.69}, "Th": {"effective_coordination_number": 4.98, "oxygen_bond_angstrom": 2.3, "share_of_its_oxygens_on_Si": 0.43, "share_of_its_oxygens_on_Hf": 0.62}}, "Si_O_Si_bridges": 41, "oxygens_on_one_Si": 14, "O_O_bonds": 0}, "structure_from_the_learned_potentials": {"cell_angstrom": [10.5, 10.5, 30.0], "elements": "O O O O O Si Si O Si Si Si Si O O O O O O Si O O O Si O Si Si O Si Si O O O O O O Si O O O O Si O O O O Si Si Si O O O Si Si Si O O O O O O O Si O O O Si O O Si Si O O Hf Hf O Hf Hf O Hf O O O O O Hf O O O O Hf O O Hf Hf Hf Hf Hf O Hf O O Hf Hf O O O O O O O O Hf O O Hf O Hf O O O O O Hf O O Hf O O O O O Hf O O O O Hf O Hf O O O Hf O Ra O Ra Th O Th Ra O Th O O Th O O Ra O O O O O", "tags": "11100010101011010011110001001100010111001110101101010011110111000111000021212112221112111112212111112221211122222222222121111112212221112112122211111111111111111111", "positions_angstrom": [[7.73, 0.632, 10.072], [1.312, 8.192, 9.732], [2.378, 4.449, 13.492], [3.056, 2.138, 5.3], [9.836, 2.84, 7.593], [6.588, 8.017, 8.55], [2.315, 3.839, 12.016], [6.633, 6.939, 7.346], [2.844, 8.257, 9.338], [5.746, 5.693, 6.858], [5.422, 3.38, 11.243], [9.728, 3.36, 6.039], [9.568, 9.326, 10.394], [4.129, 8.715, 13.225], [7.892, 8.933, 8.395], [3.266, 0.196, 11.878], [4.562, 0.267, 6.468], [6.863, 2.815, 7.533], [6.409, 6.331, 11.354], [2.118, 1.878, 14.814], [5.44, 2.696, 9.795], [6.497, 7.2, 9.981], [1.737, 2.535, 6.134], [1.404, 1.349, 7.21], [3.181, 6.99, 6.713], [0.305, 5.34, 10.146], [0.522, 5.616, 8.542], [4.098, 9.515, 7.334], [0.22, 8.268, 10.908], [10.102, 0.399, 14.026], [2.936, 9.624, 8.486], [5.341, 8.984, 8.223], [10.031, 4.957, 6.164], [5.767, 9.918, 11.42], [1.696, 6.51, 6.312], [4.225, 9.45, 11.734], [3.796, 8.342, 10.638], [8.288, 5.878, 14.652], [3.284, 7.019, 8.348], [5.412, 4.876, 8.219], [9.06, 10.005, 14.939], [0.315, 1.624, 9.753], [10.245, 6.69, 10.917], [1.871, 3.975, 6.902], [6.359, 4.706, 11.143], [6.883, 3.196, 5.938], [7.792, 4.322, 14.46], [7.736, 7.252, 13.892], [3.531, 8.483, 6.211], [5.181, 1.688, 14.792], [0.426, 2.668, 5.178], [4.753, 7.25, 13.684], [5.512, 3.273, 8.333], [0.095, 1.511, 8.166], [3.907, 3.527, 11.724], [1.719, 4.889, 10.896], [9.81, 9.776, 16.347], [1.352, 2.519, 12.128], [6.562, 4.777, 5.809], [7.888, 0.631, 12.644], [3.872, 6.482, 14.743], [8.703, 10.047, 9.219], [9.449, 0.382, 8.068], [4.343, 6.039, 6.133], [8.344, 2.953, 5.331], [6.829, 0.614, 11.44], [7.744, 0.418, 15.291], [7.647, 6.838, 12.318], [0.892, 5.282, 7.004], [4.426, 1.811, 6.091], [4.299, 2.592, 7.514], [5.72, 2.302, 5.243], [7.417, 1.825, 24.392], [0.408, 10.424, 20.166], [2.164, 0.681, 24.811], [0.554, 3.237, 20.505], [3.916, 1.832, 24.391], [5.554, 7.717, 19.766], [9.102, 6.965, 18.331], [2.161, 5.935, 24.819], [0.413, 3.085, 22.813], [9.164, 8.374, 24.761], [5.728, 4.944, 21.104], [3.747, 5.148, 18.383], [2.911, 1.554, 18.878], [5.668, 0.681, 24.815], [1.745, 4.59, 16.13], [4.132, 2.797, 19.833], [7.725, 8.373, 18.306], [7.881, 1.443, 20.908], [9.091, 9.897, 21.164], [0.411, 5.61, 23.004], [3.912, 7.085, 24.389], [0.977, 8.883, 17.154], [9.164, 9.742, 23.282], [6.968, 1.892, 14.122], [7.276, 8.708, 20.275], [1.656, 1.524, 20.607], [7.605, 4.974, 20.296], [8.521, 6.954, 20.423], [9.162, 5.933, 24.822], [0.413, 1.828, 24.392], [5.665, 9.746, 23.286], [5.677, 9.691, 21.277], [5.664, 5.937, 24.818], [2.012, 4.584, 21.169], [10.422, 7.095, 16.8], [0.276, 5.727, 19.134], [7.416, 0.36, 22.994], [5.663, 3.123, 24.766], [9.165, 3.12, 24.774], [2.163, 9.748, 23.283], [2.16, 8.376, 24.755], [0.413, 8.336, 22.802], [7.414, 7.082, 24.391], [0.413, 0.363, 22.996], [9.163, 4.492, 23.3], [7.423, 3.082, 22.813], [5.66, 8.377, 24.761], [1.948, 9.35, 21.101], [3.914, 8.337, 22.803], [3.657, 2.238, 17.141], [1.845, 5.526, 17.824], [0.103, 8.503, 19.202], [1.866, 9.132, 15.372], [4.013, 8.8, 20.537], [1.389, 3.328, 18.684], [7.418, 8.332, 22.805], [3.913, 5.609, 23.006], [7.948, 3.223, 15.689], [3.917, 0.363, 22.999], [5.664, 4.497, 23.296], [2.166, 3.122, 24.766], [7.203, 0.231, 19.592], [9.327, 4.328, 21.161], [6.231, 4.061, 14.09], [0.412, 7.084, 24.388], [7.246, 2.986, 19.887], [3.911, 4.675, 20.312], [9.162, 0.676, 24.812], [3.842, 10.251, 19.131], [7.416, 5.609, 23.005], [2.161, 4.495, 23.295], [3.916, 3.085, 22.809], [5.091, 7.348, 17.206], [2.416, 7.445, 17.571], [1.073, 6.605, 14.231], [3.652, 3.39, 15.17], [5.078, 6.562, 12.249], [0.895, 7.033, 20.87], [0.0, 2.386, 16.44], [9.74, 4.182, 10.508], [1.856, 0.035, 13.624], [9.684, 1.704, 20.093], [7.856, 5.375, 18.369], [9.746, 2.284, 11.542], [1.161, 0.242, 18.273], [6.227, 7.559, 14.416], [6.278, 1.707, 17.698], [6.162, 2.09, 11.993], [8.628, 3.449, 13.317], [0.814, 8.717, 12.328], [8.686, 8.508, 14.252], [3.018, 6.921, 20.396]]}, "structure_after_r2SCAN": {"cell_angstrom": [10.5, 10.5, 30.0], "elements": "O O O O O Si Si O Si Si Si Si O O O O O O Si O O O Si O Si Si O Si Si O O O O O O Si O O O O Si O O O O Si Si Si O O O Si Si Si O O O O O O O Si O O O Si O O Si Si O O Hf Hf O Hf Hf O Hf O O O O O Hf O O O O Hf O O Hf Hf Hf Hf Hf O Hf O O Hf Hf O O O O O O O O Hf O O Hf O Hf O O O O O Hf O O Hf O O O O O Hf O O O O Hf O Hf O O O Hf O Ra O Ra Th O Th Ra O Th O O Th O O Ra O O O O O", "tags": "11100010101011010011110001001100010111001110101101010011110111000111000021212112221112111112212111112221211122222222222121111112212221112112122211111111111111111111", "positions_angstrom": [[7.795, 0.66, 10.075], [1.317, 8.2, 9.695], [2.394, 4.653, 13.395], [3.056, 2.138, 5.3], [9.836, 2.84, 7.593], [6.588, 8.017, 8.55], [2.399, 3.934, 11.974], [6.633, 6.939, 7.346], [2.854, 8.259, 9.337], [5.746, 5.693, 6.858], [5.507, 3.449, 11.253], [9.728, 3.36, 6.039], [9.576, 9.288, 10.385], [4.225, 8.82, 13.189], [7.892, 8.933, 8.395], [3.358, 0.285, 11.781], [4.562, 0.267, 6.468], [6.863, 2.815, 7.533], [6.482, 6.4, 11.362], [2.289, 2.061, 14.778], [5.442, 2.747, 9.811], [6.502, 7.222, 9.968], [1.737, 2.535, 6.134], [1.404, 1.349, 7.21], [3.181, 6.99, 6.713], [0.388, 5.362, 10.16], [0.522, 5.616, 8.542], [4.098, 9.515, 7.334], [0.282, 8.303, 10.921], [10.213, 0.597, 13.864], [2.936, 9.624, 8.486], [5.341, 8.984, 8.223], [10.031, 4.957, 6.164], [5.818, 9.966, 11.34], [1.696, 6.51, 6.312], [4.279, 9.506, 11.675], [3.81, 8.36, 10.632], [8.437, 6.027, 14.547], [3.284, 7.019, 8.348], [5.412, 4.876, 8.219], [9.245, 10.184, 14.859], [0.336, 1.613, 9.748], [10.383, 6.7, 11.004], [1.871, 3.975, 6.902], [6.441, 4.775, 11.136], [6.883, 3.196, 5.938], [7.895, 4.467, 14.396], [7.874, 7.42, 13.826], [3.531, 8.483, 6.211], [5.331, 1.85, 14.763], [0.426, 2.668, 5.178], [4.891, 7.386, 13.69], [5.512, 3.273, 8.333], [0.095, 1.511, 8.166], [4.017, 3.597, 11.81], [1.862, 4.905, 10.767], [10.106, 9.974, 16.211], [1.469, 2.594, 12.099], [6.562, 4.777, 5.809], [7.907, 0.628, 12.662], [4.061, 6.609, 14.783], [8.721, 10.037, 9.223], [9.449, 0.382, 8.068], [4.343, 6.039, 6.133], [8.344, 2.953, 5.331], [6.885, 0.654, 11.436], [7.938, 0.567, 15.29], [7.731, 6.996, 12.254], [0.892, 5.282, 7.004], [4.426, 1.811, 6.091], [4.299, 2.592, 7.514], [5.72, 2.302, 5.243], [7.778, 2.218, 24.38], [0.747, 10.82, 20.134], [2.525, 1.074, 24.799], [0.876, 3.636, 20.483], [4.278, 2.224, 24.379], [5.869, 8.152, 19.716], [9.415, 7.27, 18.337], [2.522, 6.328, 24.807], [0.775, 3.478, 22.801], [9.525, 8.767, 24.748], [6.061, 5.337, 21.076], [3.984, 5.57, 18.357], [3.215, 1.999, 18.85], [6.03, 1.074, 24.802], [1.972, 4.86, 16.086], [4.437, 3.25, 19.778], [8.049, 8.661, 18.227], [8.193, 1.733, 20.858], [9.438, 10.272, 21.154], [0.773, 6.003, 22.992], [4.273, 7.478, 24.377], [1.298, 9.188, 17.131], [9.526, 10.135, 23.27], [7.099, 1.996, 14.116], [7.615, 9.072, 20.17], [1.989, 1.917, 20.581], [7.932, 5.288, 20.301], [8.837, 7.327, 20.392], [9.523, 6.326, 24.81], [0.774, 2.22, 24.38], [6.027, 10.139, 23.274], [6.06, 10.122, 21.252], [6.025, 6.33, 24.806], [2.361, 4.964, 21.154], [10.808, 7.308, 16.841], [0.604, 6.069, 19.18], [7.778, 0.752, 22.982], [6.025, 3.516, 24.754], [9.526, 3.512, 24.762], [2.524, 10.141, 23.271], [2.522, 8.769, 24.743], [0.774, 8.729, 22.79], [7.776, 7.475, 24.379], [0.774, 0.756, 22.984], [9.525, 4.885, 23.287], [7.785, 3.475, 22.801], [6.021, 8.77, 24.749], [2.288, 9.754, 21.077], [4.276, 8.73, 22.791], [3.886, 2.652, 17.086], [2.069, 5.878, 17.734], [0.396, 8.864, 19.194], [2.131, 9.38, 15.33], [4.37, 9.245, 20.515], [1.654, 3.69, 18.646], [7.78, 8.724, 22.792], [4.274, 6.002, 22.994], [8.107, 3.42, 15.646], [4.279, 0.756, 22.986], [6.025, 4.89, 23.284], [2.527, 3.515, 24.754], [7.616, 0.567, 19.465], [9.683, 4.739, 21.16], [6.321, 4.262, 14.081], [0.773, 7.477, 24.376], [7.598, 3.319, 19.887], [4.227, 5.144, 20.271], [9.524, 1.069, 24.8], [4.178, 10.703, 19.13], [7.777, 6.002, 22.993], [2.522, 4.888, 23.283], [4.277, 3.478, 22.797], [5.398, 7.667, 17.167], [2.712, 7.82, 17.618], [1.177, 6.824, 14.206], [3.777, 3.658, 15.064], [5.172, 6.642, 12.275], [1.249, 7.434, 20.835], [0.242, 2.53, 16.452], [9.841, 4.205, 10.553], [2.008, 0.228, 13.583], [10.024, 2.08, 20.139], [8.16, 5.702, 18.385], [9.83, 2.295, 11.584], [1.464, 0.587, 18.221], [6.375, 7.764, 14.365], [6.506, 2.128, 17.659], [6.281, 2.166, 11.968], [8.654, 3.538, 13.233], [0.916, 8.858, 12.284], [8.854, 8.66, 14.203], [3.393, 7.329, 20.464]]}, "run_times": ["melt and quench of 2 cells with the learned potential PET-MAD, 64 runs (164 atoms): 2,146 to 8,077 s each on 4 vCPUs (AMD EPYC, Intel Xeon).", "r²SCAN relaxation, 128 runs (164 atoms): 296 to 2,464 s each on 16 vCPUs (AMD EPYC, Intel Xeon).", "HSE06 single point, 4 runs (164 atoms): 992 to 1,272 s each on 16 vCPUs (Intel Xeon)."]}